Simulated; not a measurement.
{"series": "Core levels of the products of the adsorption of AlEt3 on the Cl-ended (100) faces of Si and Ge", "what_changes": "the share of Ge", "about": "These values are gathered from the members' own records, and the series may have further members that aren't given here. A pair of members is compared in the methods that have both. The methods disagree on it if two put it in opposite orders, each by more than any stated margin, and it's otherwise too close to tell if one is within that margin. Signs are counted likewise. A percentage is null where the mean size is within the margin. Agreement between methods doesn't show that they're right.", "quantities": [{"quantity": "Al 2p3/2 binding energy from the clean face's vacuum level, in eV", "methods_and_checks": ["Plane-wave PAW DFT in VASP 6.6.1, as the difference of total energies with and without a core hole, corrected on a surface for the hole's periodic images. Each functional takes the same structure, which r²SCAN+rVV10 in our DFT code relaxed, mostly from a learned potential's proposal. Each element's binding energies are tied to one measured line, so the functionals' agreement on their size shows little, and it's their changes between members that test them. The runs have a frozen core, and on our test molecules r²SCAN's 2p shifts of Al, Si, P and S were on average 6 to 7% larger than all-electron PySCF's, by up to 0.6 eV, and some metals' were off by as large a share or more. A small shift whose initial- and final-state parts nearly cancel can be off by a larger one. A member with unlike atoms of an element gives the sort that its note names. Unless the quantity names an element, that atom can be of another element from one member to the next, as the one that binds comes first. Outside metals each face has its own zero, its vacuum level, so a change of binding energy between faces includes that of their potentials, and spectra wouldn't show it as it stands. Members can differ in their site and coverage, and their own records have the known errors."], "members": [{"member": "Si(100)-(2×1), with one Cl on each dimer atom", "note": "2p3/2 of Al in C4H10Al, bonded to 2 C, and to Cl of the surface; its sort is unchecked against measurements", "r²SCAN": 78.79, "HSE06": 78.79, "PBEsol": 78.65}, {"member": "Si₀.₅Ge₀.₅(100)-(2×1), with one Cl on each dimer atom", "note": "2p3/2 of Al in C4H10Al, bonded to 2 C, and to Cl of the surface; its sort is unchecked against measurements", "r²SCAN": 78.5, "HSE06": 78.49, "PBEsol": 78.38}], "agreement": {"margin": 0.1, "all methods": {"on_each_member's_sign": {"agree": 2, "disagree": 0}, "on_each_pair's_order": {"agree": 1, "disagree": 0}}, "HSE06 against r²SCAN": {"on_each_member's_sign": {"agree": 2, "disagree": 0}, "on_each_pair's_order": {"agree": 1, "disagree": 0}, "mean_difference": -0.005, "mean_absolute_difference_as_percent_of_the_mean_size": 0.0, "mean_absolute_difference_in_changes_between_members_as_percent_of_their_mean_size": 3.4}, "PBEsol against r²SCAN": {"on_each_member's_sign": {"agree": 2, "disagree": 0}, "on_each_pair's_order": {"agree": 1, "disagree": 0}, "mean_difference": -0.13, "mean_absolute_difference_as_percent_of_the_mean_size": 0.2, "mean_absolute_difference_in_changes_between_members_as_percent_of_their_mean_size": 6.9}}}, {"quantity": "shift from free AlEt3's Al bonded to 3 C, in eV", "methods_and_checks": ["Plane-wave PAW DFT in VASP 6.6.1, as the difference of total energies with and without a core hole, corrected on a surface for the hole's periodic images. Each functional takes the same structure, which r²SCAN+rVV10 in our DFT code relaxed, mostly from a learned potential's proposal. Each element's binding energies are tied to one measured line, so the functionals' agreement on their size shows little, and it's their changes between members that test them. The runs have a frozen core, and on our test molecules r²SCAN's 2p shifts of Al, Si, P and S were on average 6 to 7% larger than all-electron PySCF's, by up to 0.6 eV, and some metals' were off by as large a share or more. A small shift whose initial- and final-state parts nearly cancel can be off by a larger one. A member with unlike atoms of an element gives the sort that its note names. Unless the quantity names an element, that atom can be of another element from one member to the next, as the one that binds comes first. Outside metals each face has its own zero, its vacuum level, so a change of binding energy between faces includes that of their potentials, and spectra wouldn't show it as it stands. Members can differ in their site and coverage, and their own records have the known errors."], "members": [{"member": "Si(100)-(2×1), with one Cl on each dimer atom", "note": "2p3/2 of Al in C4H10Al, bonded to 2 C, and to Cl of the surface; counted from free AlEt3's Al bonded to 3 C; its sort is unchecked against measurements", "r²SCAN": -0.12, "HSE06": -0.08, "PBEsol": -0.22}, {"member": "Si₀.₅Ge₀.₅(100)-(2×1), with one Cl on each dimer atom", "note": "2p3/2 of Al in C4H10Al, bonded to 2 C, and to Cl of the surface; counted from free AlEt3's Al bonded to 3 C; its sort is unchecked against measurements", "r²SCAN": -0.41, "HSE06": -0.39, "PBEsol": -0.5}], "agreement": {"margin": 0.1, "all methods": {"on_each_member's_sign": {"agree": 1, "disagree": 0, "too_close_to_tell": 1}, "on_each_pair's_order": {"agree": 1, "disagree": 0}}, "HSE06 against r²SCAN": {"on_each_member's_sign": {"agree": 1, "disagree": 0, "too_close_to_tell": 1}, "on_each_pair's_order": {"agree": 1, "disagree": 0}, "mean_difference": 0.03, "mean_absolute_difference_as_percent_of_the_mean_size": 11.3, "mean_absolute_difference_in_changes_between_members_as_percent_of_their_mean_size": 6.9}, "PBEsol against r²SCAN": {"on_each_member's_sign": {"agree": 2, "disagree": 0}, "on_each_pair's_order": {"agree": 1, "disagree": 0}, "mean_difference": -0.095, "mean_absolute_difference_as_percent_of_the_mean_size": 35.8, "mean_absolute_difference_in_changes_between_members_as_percent_of_their_mean_size": 3.4}}}, {"quantity": "C 1s binding energy from the clean face's vacuum level, in eV", "methods_and_checks": ["Plane-wave PAW DFT in VASP 6.6.1, as the difference of total energies with and without a core hole, corrected on a surface for the hole's periodic images. Each functional takes the same structure, which r²SCAN+rVV10 in our DFT code relaxed, mostly from a learned potential's proposal. Each element's binding energies are tied to one measured line, so the functionals' agreement on their size shows little, and it's their changes between members that test them. The runs have a frozen core, and on our test molecules r²SCAN's 2p shifts of Al, Si, P and S were on average 6 to 7% larger than all-electron PySCF's, by up to 0.6 eV, and some metals' were off by as large a share or more. A small shift whose initial- and final-state parts nearly cancel can be off by a larger one. A member with unlike atoms of an element gives the sort that its note names. Unless the quantity names an element, that atom can be of another element from one member to the next, as the one that binds comes first. Outside metals each face has its own zero, its vacuum level, so a change of binding energy between faces includes that of their potentials, and spectra wouldn't show it as it stands. Members can differ in their site and coverage, and their own records have the known errors."], "members": [{"member": "Si(100)-(2×1), with one Cl on each dimer atom", "note": "1s of C in C2H5, bonded to 2 H and C, and to Si of the surface; its sort is unchecked against measurements", "r²SCAN": 288.97, "HSE06": 289.03, "PBEsol": 289.0}, {"member": "Si₀.₅Ge₀.₅(100)-(2×1), with one Cl on each dimer atom", "note": "1s of C in C2H5, bonded to 2 H and C, and to Si of the surface; its sort is unchecked against measurements", "r²SCAN": 289.29, "HSE06": 289.35, "PBEsol": 289.3}], "agreement": {"margin": 0.1, "all methods": {"on_each_member's_sign": {"agree": 2, "disagree": 0}, "on_each_pair's_order": {"agree": 1, "disagree": 0}}, "HSE06 against r²SCAN": {"on_each_member's_sign": {"agree": 2, "disagree": 0}, "on_each_pair's_order": {"agree": 1, "disagree": 0}, "mean_difference": 0.06, "mean_absolute_difference_as_percent_of_the_mean_size": 0.0, "mean_absolute_difference_in_changes_between_members_as_percent_of_their_mean_size": 0.0}, "PBEsol against r²SCAN": {"on_each_member's_sign": {"agree": 2, "disagree": 0}, "on_each_pair's_order": {"agree": 1, "disagree": 0}, "mean_difference": 0.02, "mean_absolute_difference_as_percent_of_the_mean_size": 0.0, "mean_absolute_difference_in_changes_between_members_as_percent_of_their_mean_size": 6.2}}}, {"quantity": "shift from free AlEt3's C bonded to 2 H, C and Al, in eV", "methods_and_checks": ["Plane-wave PAW DFT in VASP 6.6.1, as the difference of total energies with and without a core hole, corrected on a surface for the hole's periodic images. Each functional takes the same structure, which r²SCAN+rVV10 in our DFT code relaxed, mostly from a learned potential's proposal. Each element's binding energies are tied to one measured line, so the functionals' agreement on their size shows little, and it's their changes between members that test them. The runs have a frozen core, and on our test molecules r²SCAN's 2p shifts of Al, Si, P and S were on average 6 to 7% larger than all-electron PySCF's, by up to 0.6 eV, and some metals' were off by as large a share or more. A small shift whose initial- and final-state parts nearly cancel can be off by a larger one. A member with unlike atoms of an element gives the sort that its note names. Unless the quantity names an element, that atom can be of another element from one member to the next, as the one that binds comes first. Outside metals each face has its own zero, its vacuum level, so a change of binding energy between faces includes that of their potentials, and spectra wouldn't show it as it stands. Members can differ in their site and coverage, and their own records have the known errors."], "members": [{"member": "Si(100)-(2×1), with one Cl on each dimer atom", "note": "1s of C in C2H5, bonded to 2 H and C, and to Si of the surface; counted from free AlEt3's C bonded to 2 H, C and Al; its sort is unchecked against measurements", "r²SCAN": -0.39, "HSE06": -0.37, "PBEsol": -0.48}, {"member": "Si₀.₅Ge₀.₅(100)-(2×1), with one Cl on each dimer atom", "note": "1s of C in C2H5, bonded to 2 H and C, and to Si of the surface; counted from free AlEt3's C bonded to 2 H, C and Al; its sort is unchecked against measurements", "r²SCAN": -0.07, "HSE06": -0.04, "PBEsol": -0.18}], "agreement": {"margin": 0.1, "all methods": {"on_each_member's_sign": {"agree": 1, "disagree": 0, "too_close_to_tell": 1}, "on_each_pair's_order": {"agree": 1, "disagree": 0}}, "HSE06 against r²SCAN": {"on_each_member's_sign": {"agree": 1, "disagree": 0, "too_close_to_tell": 1}, "on_each_pair's_order": {"agree": 1, "disagree": 0}, "mean_difference": 0.025, "mean_absolute_difference_as_percent_of_the_mean_size": 10.9, "mean_absolute_difference_in_changes_between_members_as_percent_of_their_mean_size": 3.1}, "PBEsol against r²SCAN": {"on_each_member's_sign": {"agree": 1, "disagree": 0, "too_close_to_tell": 1}, "on_each_pair's_order": {"agree": 1, "disagree": 0}, "mean_difference": -0.1, "mean_absolute_difference_as_percent_of_the_mean_size": 43.5, "mean_absolute_difference_in_changes_between_members_as_percent_of_their_mean_size": 6.3}}}, {"quantity": "shift from free AlEt3's C bonded to 3 H and C, in eV", "methods_and_checks": ["Plane-wave PAW DFT in VASP 6.6.1, as the difference of total energies with and without a core hole, corrected on a surface for the hole's periodic images. Each functional takes the same structure, which r²SCAN+rVV10 in our DFT code relaxed, mostly from a learned potential's proposal. Each element's binding energies are tied to one measured line, so the functionals' agreement on their size shows little, and it's their changes between members that test them. The runs have a frozen core, and on our test molecules r²SCAN's 2p shifts of Al, Si, P and S were on average 6 to 7% larger than all-electron PySCF's, by up to 0.6 eV, and some metals' were off by as large a share or more. A small shift whose initial- and final-state parts nearly cancel can be off by a larger one. A member with unlike atoms of an element gives the sort that its note names. Unless the quantity names an element, that atom can be of another element from one member to the next, as the one that binds comes first. Outside metals each face has its own zero, its vacuum level, so a change of binding energy between faces includes that of their potentials, and spectra wouldn't show it as it stands. Members can differ in their site and coverage, and their own records have the known errors."], "members": [{"member": "Si(100)-(2×1), with one Cl on each dimer atom", "note": "1s of C in C2H5, bonded to 3 H and C; counted from free AlEt3's C bonded to 3 H and C; its sort is unchecked against measurements", "r²SCAN": -0.85, "HSE06": -0.82, "PBEsol": -0.93}, {"member": "Si₀.₅Ge₀.₅(100)-(2×1), with one Cl on each dimer atom", "note": "1s of C in C2H5, bonded to 3 H and C; counted from free AlEt3's C bonded to 3 H and C; its sort is unchecked against measurements", "r²SCAN": -0.63, "HSE06": -0.6, "PBEsol": -0.72}], "agreement": {"margin": 0.1, "all methods": {"on_each_member's_sign": {"agree": 2, "disagree": 0}, "on_each_pair's_order": {"agree": 1, "disagree": 0}}, "HSE06 against r²SCAN": {"on_each_member's_sign": {"agree": 2, "disagree": 0}, "on_each_pair's_order": {"agree": 1, "disagree": 0}, "mean_difference": 0.03, "mean_absolute_difference_as_percent_of_the_mean_size": 4.1, "mean_absolute_difference_in_changes_between_members_as_percent_of_their_mean_size": 0.0}, "PBEsol against r²SCAN": {"on_each_member's_sign": {"agree": 2, "disagree": 0}, "on_each_pair's_order": {"agree": 1, "disagree": 0}, "mean_difference": -0.085, "mean_absolute_difference_as_percent_of_the_mean_size": 11.5, "mean_absolute_difference_in_changes_between_members_as_percent_of_their_mean_size": 4.5}}}, {"quantity": "shift from the substrate's own line, of a surface atom that the species has changed, in eV", "methods_and_checks": ["Plane-wave PAW DFT in VASP 6.6.1, as the difference of total energies with and without a core hole, corrected on a surface for the hole's periodic images. Each functional takes the same structure, which r²SCAN+rVV10 in our DFT code relaxed, mostly from a learned potential's proposal. Each element's binding energies are tied to one measured line, so the functionals' agreement on their size shows little, and it's their changes between members that test them. The runs have a frozen core, and on our test molecules r²SCAN's 2p shifts of Al, Si, P and S were on average 6 to 7% larger than all-electron PySCF's, by up to 0.6 eV, and some metals' were off by as large a share or more. A small shift whose initial- and final-state parts nearly cancel can be off by a larger one. A member with unlike atoms of an element gives the sort that its note names. Unless the quantity names an element, that atom can be of another element from one member to the next, as the one that binds comes first. Outside metals each face has its own zero, its vacuum level, so a change of binding energy between faces includes that of their potentials, and spectra wouldn't show it as it stands. Members can differ in their site and coverage, and their own records have the known errors."], "members": [{"member": "Si(100)-(2×1), with one Cl on each dimer atom", "note": "2p3/2 of surface Si bonded to 3 Si, and to C of the species; its sort is unchecked against measurements", "r²SCAN": -0.02, "HSE06": -0.02, "PBEsol": -0.04}, {"member": "Si₀.₅Ge₀.₅(100)-(2×1), with one Cl on each dimer atom", "note": "2p3/2 of surface Si bonded to Si and 2 Ge, and to C of the species; its sort is unchecked against measurements", "r²SCAN": 0.02, "HSE06": 0.03, "PBEsol": -0.01}], "agreement": {"margin": 0.1, "all methods": {"on_each_member's_sign": {"agree": 0, "disagree": 0, "too_close_to_tell": 2}, "on_each_pair's_order": {"agree": 0, "disagree": 0, "too_close_to_tell": 1}}, "HSE06 against r²SCAN": {"on_each_member's_sign": {"agree": 0, "disagree": 0, "too_close_to_tell": 2}, "on_each_pair's_order": {"agree": 0, "disagree": 0, "too_close_to_tell": 1}, "mean_difference": 0.005, "mean_absolute_difference_as_percent_of_the_mean_size": null, "mean_absolute_difference_in_changes_between_members_as_percent_of_their_mean_size": null}, "PBEsol against r²SCAN": {"on_each_member's_sign": {"agree": 0, "disagree": 0, "too_close_to_tell": 2}, "on_each_pair's_order": {"agree": 0, "disagree": 0, "too_close_to_tell": 1}, "mean_difference": -0.025, "mean_absolute_difference_as_percent_of_the_mean_size": null, "mean_absolute_difference_in_changes_between_members_as_percent_of_their_mean_size": null}}}]}